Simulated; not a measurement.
{"formula": "YNiPtGa", "space_group": "P6_3mc", "property": "plasma frequency and Fermi velocity", "method": {"name": "r²SCAN", "program": "The DFT code and BoltzTraP2 26.3.1", "known_error": "In our tests on 28 metals, its plasma frequencies missed the measured ones by 13% in the median and were mostly too high, most of all in the magnets Fe and FeSn, at 1.7 and 2.6 times the measured."}, "notes": ["BoltzTraP2 interpolated the bands from 150 irreducible k-points. The sums over the Fermi surface are at 300 K, without spin–orbit coupling. The plasma frequency is Drude's, unscreened. All electrons are taken to have one mean free path λ, which isn't calculated. Correlations that make electrons heavier are left out."], "values": {"plasma_frequency_eV": 4.75, "rms_fermi_velocity_1e5_m_per_s": 5.05, "resistivity_times_mean_free_path_1e-16_ohm_m2": 12.2, "lowest_plasma_frequency_eV": 4.13, "highest_plasma_frequency_eV": 5.04, "resistivity_times_mean_free_path_along_best_axis_1e-16_ohm_m2": 11.2, "resistivity_times_mean_free_path_along_worst_axis_1e-16_ohm_m2": 15.0}, "structure": {"cell": {"a": 4.248, "c": 8.99}, "sites": [["Y", "2b", "1/3", "2/3", 0], ["Ni", "2b", "1/3", "2/3", 0.318], ["Pt", "2b", "1/3", "2/3", 0.6755], ["Ga", "2a", 0, 0, 0.2565]], "relaxed_in": "r²SCAN", "starting_structure": "a calculated one from the Open Quantum Materials Database"}, "ground_state": {"method": "r²SCAN", "program": "dft", "energy_above_hull_meV_per_atom": 75, "magnetic_order": "none"}, "notes_on_the_results": {"notes": ["The plasma frequency is 5.04 eV in the ab plane and 4.13 along c, with a root mean square of 4.75. On their own k-mesh, these sums have 0.60 states per eV and atom at the Fermi level.", "The resistivity times λ is 11.2 × 10⁻¹⁶ Ω m² in the ab plane and 15.0 along c, with a harmonic mean of 12.2."]}, "run_times": {"this_property": ["r²SCAN single point with band energies, 2 runs (8 atoms, 405 k-points): 16 s (bands at 64 k-points) and 36 s (bands at 150 k-points) on 4 vCPUs.", "r²SCAN single point with band energies (8 atoms, 405 k-points, bands at 320 k-points): 18 s on 16 vCPUs (AMD EPYC).", "BoltzTraP2, band interpolation and Boltzmann transport, 2 runs (8 atoms, 5 bands): 6 s (64 irreducible k-points) and 6 s (150 irreducible k-points) on 4 vCPUs (AMD EPYC).", "Together these used 9.1 vCPU-minutes."]}}